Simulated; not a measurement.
{"formula": "Nb2MoFe", "space_group": "P4/mmm", "property": "electric field gradients and quadrupole couplings", "method": {"name": "r²SCAN", "program": "dft", "known_error": "In our tests on 74 crystals, none a known magnet or with a U, 83 quadrupole couplings lay typically 10% from the measured ones, but small ones can be far off, and in four salts with nearly degenerate d orbitals Fe's Mössbauer splittings were mostly 1.6 to 3 times too large."}, "notes": ["The gradients are for atoms at rest. Vzz is the tensor's principal value of largest size. A coupling is the size of eQVzz/h, for the isotope's tabulated quadrupole moment Q (Stone, IAEA, INDC(NDS)-0833, 2021).", "The gradients are those of the magnetic state, whose order, uneven filling of the orbitals or slight distortion can give a site a gradient or an asymmetry that the structure's symmetry forbids. Where it makes a site's atoms differ, the largest is given. An NQR line leaves out the hyperfine field of that order, which would split it.", "The remaining notes are on the crystal's structure and ground state.", "r²SCAN puts the magnetic metals Cr, Fe and Co too low in energy beside many of their compounds, so one that has been made can seem unstable, most of all where that element is among its competing phases.", "r²SCAN can give a metal moments that are too large, or that the real one lacks, and can choose the wrong order."], "caution": "Some of these results are doubtful; see the notes after them.", "values": {"sites": {"Nb": {"Vzz_1e21_V_per_m2": 2.11, "asymmetry": 0.0, "Vzz_axis": "along c (towards a neighbouring Nb)", "isotope": "93Nb", "quadrupole_coupling_size_MHz": 16.3, "highest_NQR_line_MHz": 2.72}, "Mo": {"Vzz_1e21_V_per_m2": 3.27, "asymmetry": 0.0, "isotope": "95Mo", "quadrupole_coupling_size_MHz": 1.74, "highest_NQR_line_MHz": 0.522}, "Fe": {"Vzz_1e21_V_per_m2": -1.4, "asymmetry": 0.0}}}, "structure": {"cell": {"a": 3.194, "c": 6.196}, "sites": [["Nb", "2g", 0, 0, 0.2545], ["Mo", "1c", 0.5, 0.5, 0], ["Fe", "1d", 0.5, 0.5, 0.5]], "relaxed_in": "r²SCAN", "starting_structure": "a calculated one from the Alexandria database"}, "ground_state": {"method": "r²SCAN", "program": "dft", "energy_above_hull_meV_per_atom": 64, "magnetic_order": "ferromagnetic"}, "notes_on_the_results": {"notes": ["By Löwdin's projections, Nb's d orbitals hold 4.34 electrons, and dxy + dx²−y² − (dxz + dyz)/2 − dz² is +0.01, with z along the axis of Vzz. These counts move charge from anions to cations, so they compare only between sites with like neighbours, and to about 0.03 electron. A positive imbalance makes Vzz more positive, but uneven p orbitals, which aren't counted, often outweigh it.", "At Mo and Fe, a coarser mesh of k-points may change the gradient by up to a quarter, or by 0.04 × 10²¹ V/m² where it is small."]}, "run_times": {"this_property": ["r²SCAN single point with electric field gradients, 2 runs (4 atoms, spin-polarised): 32 s (5,832 k-points) and 90 s (15,552 k-points) on 16 vCPUs (AMD EPYC).", "r²SCAN single point (4 atoms, 3,388 k-points, spin-polarised): 52 s on 4 vCPUs (AMD EPYC).", "Together these used 36 vCPU-minutes."]}}